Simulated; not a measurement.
{"formula": "KIn3S5", "space_group": "C2/m", "property": "relaxed structure and formation energy", "method": {"name": "r²SCAN", "program": "dft", "known_error": "On compounds other than oxides and halides in our tests, it missed measured formation enthalpies by 0.06 eV per atom and volumes by 1.6% on average. Its competing phases and elements may have used any of our builds. Put on one zero, their energies agreed within 0.13 meV per atom in nine of ten, but about one magnetic run in fifty ended in another state."}, "notes": ["A learned potential took the relaxation's first steps, and DFT finished it. No distortion of lower symmetry was looked for, except any that an order of spins or orbitals brings, so the crystal may be unstable against one.", "The hull is built from a list of measured and predicted phases of these elements, in the same method. Most of those were relaxed by a learned potential and then loosely by DFT, which in a few left the potential's cell as it was.", "A label such as In1 counts that element's sites, in the structure's order.", "The formation energy is relative to bcc K, tetragonal In and orthorhombic S₈.", "The gap in r²SCAN is typically 20 to 30% too narrow, by our tests."], "values": {"formation_energy_eV_per_atom": -0.945, "energy_above_hull_meV_per_atom": 0, "cohesive_energy_eV_per_atom": 3.48, "band_gap_eV": 2.01, "gap_is_direct": false, "least_direct_gap_eV": 2.11, "density_g_per_cm3": 4.15, "volume_Å3_per_atom": 24.18, "magnetic_order": "none", "dimensions_of_bonding": 3, "is_polar": false, "nearest_neighbours_Å": {"In–S": 2.47, "K–S": 3.2}, "neighbours": {"K": "8 S at 3.20 to 3.97 Å and 2 K at 3.86 Å [1 more S at 4.66 Å]", "In1, In2 and In3": "6 S at 2.53 to 2.78 Å [InS₆ octahedron, angles 81 to 101°]", "In4": "6 S (4 at 2.47 to 2.57 and 2 at 3.04 Å)", "S1": "5 In (1 at 2.56, 2 at 2.65 and 2 at 3.04 Å)", "S2": "3 In (2 at 2.56 and 1 at 2.78 Å) and 3 K (2 at 3.45 and 1 at 3.97 Å)", "S3": "3 In (1 at 2.53 and 2 at 2.63 Å) and 2 K at 3.20 Å", "S4": "3 In (1 at 2.47 and 2 at 2.69 Å) and 2 K at 3.33 Å", "S5": "4 In (1 at 2.57, 2 at 2.58 and 1 at 2.73 Å) and 1 K at 3.75 Å"}, "shortest_distances_of_other_pairs_Å": {"In–In": 3.61}, "lowest_mixture_of_other_formulas": [{"formula": "KIn5S8", "space_group": "C2/m", "share_of_atoms": 0.778, "formation_energy_eV_per_atom": -0.883, "structure_is_from": "the Materials Project"}, {"formula": "KInS2", "space_group": "C2/c", "share_of_atoms": 0.222, "formation_energy_eV_per_atom": -1.166, "structure_is_from": "the Materials Project"}], "energy_above_that_mixture_meV_per_atom": 0}, "structure": {"cell": {"a": 20.631, "b": 3.86, "c": 12.977, "beta": 122.62}, "sites": [["K", "4i", 0.2449, 0, 0.3104], ["In", "2a", 0, 0, 0], ["In", "2c", 0, 0, 0.5], ["In", "4i", 0.3362, 0, 0.0966], ["In", "4i", 0.4538, 0, 0.6971], ["S", "4i", 0.0709, 0, 0.8881], ["S", "4i", 0.1163, 0, 0.4528], ["S", "4i", 0.2365, 0, 0.8689], ["S", "4i", 0.4107, 0, 0.8416], ["S", "4i", 0.4373, 0, 0.3438]], "relaxed_in": "r²SCAN", "before_relaxation": {"source": "a calculated one from the Open Quantum Materials Database", "space_group": "C2/m", "cell": {"a": 20.665, "b": 3.894, "c": 13.038, "beta": 122.12}, "sites": [["K", "4i", 0.2426, 0, 0.3091], ["In", "2a", 0, 0, 0], ["In", "2c", 0, 0, 0.5], ["In", "4i", 0.336, 0, 0.0952], ["In", "4i", 0.4524, 0, 0.6945], ["S", "4i", 0.0711, 0, 0.888], ["S", "4i", 0.1178, 0, 0.4542], ["S", "4i", 0.2365, 0, 0.8683], ["S", "4i", 0.4109, 0, 0.8416], ["S", "4i", 0.4377, 0, 0.3439]]}}, "notes_on_the_results": {"notes": ["Through their 6 S, In1 and In2 each share edges with 6 In, and corners with 4 In (In–S–In 125 to 132°). Through its 6 S, In3 shares a face with 1 In, edges with 4 In, and corners with 6 In (In–S–In 125 to 138°). Through its 6 S, In4 shares a face with 1 In, edges with 6 In, and corners with 2 In (In–S–In 138°). That count leaves out K.", "Another structure of this formula, one built by analogy with a form of RbIn₃S₅, in space group P2/m, lies 1 meV per atom above the crystal, which counts as a tie, and its volume is about 2% larger.", "No moments survive from a start with parallel spins.", "The band gap is indirect, from a point near k = (0.08, 0.23, 0.03) to Γ. The least direct gap lies at Γ. Here k is in the reciprocal axes of the conventional cell."]}, "run_times": {"relaxation_and_ground_state": ["The learned potential PET-MAD, first guess at the structure, which DFT may not use (18 atoms): 16 s on 4 vCPUs (Intel Xeon).", "r²SCAN single point (18 atoms, 24 k-points, spin-polarised): 24 s on 4 vCPUs (Intel Xeon).", "r²SCAN single point (18 atoms, 120 k-points): 15 s on 16 vCPUs (Intel Xeon).", "r²SCAN relaxation (18 atoms, 24 k-points, 6 steps): 19 s on 16 vCPUs (Intel Xeon).", "r²SCAN single point with band energies, 2 runs (18 atoms, 24 k-points): 13 s (bands at 27 k-points) and 22 s (bands at 63 k-points) on 16 vCPUs (Intel Xeon).", "Together these used 21 vCPU-minutes."]}}